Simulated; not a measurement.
{"material": "amorphous SiO₂/largely crystalline HfO₂ with an oxide layer of 75% Ti and 25% Pm", "family": "dipole layers between amorphous silica and largely crystalline hafnia", "design": {"dopant": "Ti", "codopant": "Pm", "share": 25}, "added_cations_1e14_per_cm2": {"Pm": 1.81, "Ti": 5.44}, "method": "Learned potentials made this structure. NEP89 quenched the two films, and PET-MAD relaxed them, and then, with every mass set to 25 u, melted the middle of the stack at 5000 K, held it at 3200 K for 4.5 ps, cooled it to 1400 K in 9 ps and then to 100 K, and relaxed it. r²SCAN in our DFT code at 500 eV (PAW, Γ point, dipole correction) then relaxed it for up to 12 steps, towards 0.12 eV/Å. Atoms tagged 0 stayed where the potentials put them, and those tagged 2 moved as one body. The undoped stacks' and crystalline oxides' values were calculated beforehand in our DFT code, with the same PAW files. A threshold shift is the vacuum step of a blank, which is the same stack with a layer of HfO₂, less this stack's. The learned potential is poor for open 4f shells, so it melted La in place of Pm, and only the DFT relaxation tells the two apart. There Pm is trivalent, with its 4f electrons held in the core, so their levels are left out of the gap.", "check_against_measurements": "This method missed its check: for six elements, differences between mean shifts were 0.32 V off, where 0.25 was allowed and predicting no change gives 0.44. That supports a large change's direction, and not its size. The other quantities are unchecked. No measured shift was compared for Pm. Measured with Ti alone, in other stacks: about +0.25 V for 1 nm of its oxide (Maeng et al., Applied Physics Letters 96, 082905, 2010).", "limits": "There is no silicon channel, gate metal or fixed charge, and the layer was put at the interface by hand. The potentials have no explicit long-range electrostatics. PET-MAD's energies favour large dipoles more than r²SCAN's do, so it probably exaggerates differences between layers. The slab's free faces can set its gap. The melt's height is fixed by an assumed volume for each oxide, which the added thickness mostly repeats.", "note": "This is one small glass. Its step scatters from glass to glass by 0.6 to 1.2 V, depending on the layer, so only the mean of many is a prediction. A state's shares are as our DFT code divides it among the atoms, and another division would give other shares.", "caution": "Some of these results are doubtful; see the notes after them.", "zero_of_the_shifts": "The blank only adds HfO₂ to HfO₂, which should shift nothing, yet its vacuum step lies 0.26 ± 0.05 V from that of the stack with no layer, for an unknown cause. So the zero of these shifts is unsure by about that much, and those from the blank were mostly more negative than the measured ones. This layer's mean shift is negative from the blank and positive from the stack with no layer, so the calculation doesn't show which way it moves a threshold.", "threshold_shift_of_all_cells_V": {"mean": -0.133, "standard_error": 0.073, "cells": 127, "mean_from_the_stack_with_no_layer": 0.135}, "r2SCAN": {"vacuum_step_hafnia_less_silica_eV": -1.834, "slab_gap_eV": 2.774, "highest_filled_state_shares": {"Si": 0.04, "O": 0.94, "Hf": 0.0, "Pm": 0.02, "Ti": 0.0}, "lowest_empty_state_shares": {"Si": 0.0, "O": 0.18, "Hf": 0.02, "Pm": 0.01, "Ti": 0.79}, "threshold_shift_V": 0.438, "largest_force_left_eV_per_angstrom": 0.086, "dopants": {"Pm": {"effective_coordination_number": 4.9, "oxygen_bond_angstrom": 2.341, "share_of_its_oxygens_on_Si": 0.45, "share_of_its_oxygens_on_Hf": 0.36}, "Ti": {"effective_coordination_number": 4.59, "oxygen_bond_angstrom": 1.873, "share_of_its_oxygens_on_Si": 0.3, "share_of_its_oxygens_on_Hf": 0.57}}, "Si_O_Si_bridges": 43, "oxygens_on_one_Si": 10, "O_O_bonds": 0}, "structure_from_the_learned_potentials": {"cell_angstrom": [10.5, 10.5, 29.0], "elements": "Si O O Si O O O O O O O O O O Si O O O O Si O Si O Si O O O Si O O Si O Si Si O O O O O Si O O Si Si Si Si Si O O O O O O Si Si O O O Si Si Si Si O O O O O O Si Si O O O O Hf O O Hf Hf O O Hf O O O O O Hf Hf O O Hf Hf O O Hf O O O O O Hf O O O Hf Hf Hf O O Hf O O O Hf O O O O O O O O Hf O Hf Hf Hf Hf O O O O O O O O Hf Hf Hf Hf O O O O O O O O Pm Ti O O O O O Ti O O Ti Pm O Ti O Ti Ti O", "tags": "10011111001101001000000010101101100110010001010000011001001111001111100122122122222111111222112121112121222112121222112211221121211122121222111111111111111111111111111", "positions_angstrom": [[5.709, 5.191, 9.93], [6.033, 1.217, 6.35], [3.886, 8.082, 8.666], [4.501, 3.271, 11.84], [0.798, 1.974, 11.973], [1.324, 5.959, 11.777], [10.248, 0.826, 9.55], [6.158, 6.57, 10.613], [4.447, 2.524, 8.076], [1.002, 2.716, 5.313], [3.041, 3.167, 12.531], [7.271, 1.481, 10.618], [8.086, 0.843, 8.036], [1.837, 7.829, 9.935], [3.244, 1.565, 8.606], [6.092, 9.52, 7.882], [5.514, 3.666, 13.045], [9.304, 9.105, 8.085], [6.905, 5.936, 6.078], [1.547, 9.244, 5.917], [5.449, 5.414, 8.329], [9.769, 4.477, 8.546], [0.288, 3.91, 7.445], [2.596, 6.413, 6.04], [4.885, 1.735, 11.391], [10.462, 9.365, 5.638], [8.285, 9.632, 10.336], [6.982, 0.121, 7.052], [7.941, 6.528, 13.747], [6.813, 4.028, 10.109], [2.14, 1.703, 5.928], [10.271, 4.646, 13.885], [2.051, 2.018, 13.058], [4.805, 9.402, 8.853], [7.857, 9.764, 5.984], [9.107, 3.302, 9.481], [1.851, 2.354, 14.636], [8.753, 5.523, 7.855], [1.642, 5.239, 5.442], [0.957, 1.049, 10.602], [5.622, 3.816, 6.177], [9.032, 7.354, 6.021], [8.516, 5.862, 6.291], [6.041, 0.588, 11.242], [4.952, 2.414, 6.526], [1.49, 9.828, 12.821], [9.152, 8.893, 6.449], [4.192, 6.049, 6.02], [2.104, 0.169, 5.376], [2.278, 7.878, 5.335], [9.487, 4.816, 5.43], [2.373, 1.642, 9.992], [0.02, 0.194, 16.288], [5.515, 5.344, 6.693], [2.284, 7.912, 8.417], [5.42, 9.83, 10.351], [2.138, 6.531, 7.595], [2.01, 1.713, 7.564], [8.967, 10.373, 9.088], [1.394, 7.581, 11.441], [10.345, 5.946, 11.032], [7.93, 2.997, 10.601], [3.814, 0.082, 8.444], [1.738, 9.137, 7.52], [0.136, 5.386, 9.571], [10.231, 7.622, 11.245], [4.44, 4.42, 10.693], [1.103, 10.06, 11.251], [6.695, 10.426, 14.34], [0.465, 4.179, 5.855], [3.65, 2.209, 5.578], [2.909, 6.735, 15.891], [7.257, 10.189, 23.621], [2.009, 3.178, 23.638], [7.077, 8.477, 19.495], [2.009, 10.183, 23.626], [4.452, 6.675, 23.687], [2.398, 8.401, 19.568], [5.882, 3.178, 22.146], [9.696, 3.182, 23.684], [7.256, 3.186, 23.614], [0.636, 10.184, 22.154], [9.698, 6.686, 23.678], [8.89, 5.569, 11.546], [8.451, 6.902, 19.309], [8.898, 6.185, 16.524], [0.843, 3.276, 19.967], [4.767, 3.169, 18.012], [7.159, 5.109, 19.557], [2.009, 6.686, 23.636], [4.453, 3.173, 23.682], [0.638, 3.185, 22.163], [2.163, 5.004, 19.439], [6.034, 8.84, 17.869], [10.022, 4.933, 21.869], [4.671, 10.163, 17.214], [2.045, 8.431, 21.674], [0.881, 10.092, 20.035], [6.044, 10.189, 20.132], [3.267, 1.651, 17.358], [7.293, 8.433, 21.669], [9.96, 6.894, 18.054], [10.02, 8.434, 21.863], [0.887, 6.712, 19.991], [2.048, 4.936, 21.681], [8.551, 8.434, 23.251], [3.301, 1.426, 23.259], [7.184, 1.23, 19.525], [0.462, 7.85, 15.555], [7.295, 4.941, 21.665], [2.417, 1.365, 19.6], [4.452, 10.176, 23.685], [8.711, 4.343, 18.677], [9.698, 10.184, 23.677], [8.548, 1.433, 23.248], [7.292, 1.434, 21.663], [5.788, 1.299, 18.019], [6.05, 6.776, 20.08], [10.021, 1.437, 21.864], [4.765, 1.427, 21.863], [0.554, 2.977, 16.516], [5.781, 4.973, 18.098], [4.77, 4.93, 21.872], [3.301, 8.425, 23.26], [6.306, 3.14, 19.896], [4.385, 6.44, 17.369], [8.548, 4.933, 23.251], [10.046, 10.264, 18.398], [5.883, 10.179, 22.152], [7.589, 4.286, 14.89], [8.016, 9.492, 14.62], [9.18, 8.765, 17.283], [2.045, 1.438, 21.675], [4.769, 8.427, 21.869], [0.72, 5.197, 17.909], [7.258, 6.685, 23.63], [8.489, 9.982, 19.622], [0.639, 6.684, 22.16], [5.888, 6.68, 22.157], [3.304, 4.927, 23.265], [10.205, 3.172, 18.298], [5.481, 10.113, 15.371], [0.216, 9.812, 13.795], [3.434, 3.138, 19.61], [1.06, 8.42, 18.016], [3.57, 8.365, 17.639], [6.38, 10.281, 12.676], [8.383, 3.185, 12.155], [5.091, 3.216, 15.974], [1.43, 4.822, 15.449], [9.755, 9.315, 15.355], [3.28, 4.691, 17.569], [2.633, 10.086, 15.996], [5.834, 6.597, 15.974], [3.408, 6.6, 19.369], [7.028, 1.5, 14.522], [2.08, 8.348, 16.317], [0.979, 1.307, 18.219], [2.115, 8.316, 12.685], [1.691, 1.374, 16.322], [7.665, 7.921, 11.62], [8.905, 1.593, 18.423], [8.687, 4.679, 13.225], [2.598, 0.468, 13.133], [6.203, 3.095, 14.632], [7.471, 6.109, 15.444], [3.433, 10.205, 19.321]]}, "structure_after_r2SCAN": {"cell_angstrom": [10.5, 10.5, 29.0], "elements": "Si O O Si O O O O O O O O O O Si O O O O Si O Si O Si O O O Si O O Si O Si Si O O O O O Si O O Si Si Si Si Si O O O O O O Si Si O O O Si Si Si Si O O O O O O Si Si O O O O Hf O O Hf Hf O O Hf O O O O O Hf Hf O O Hf Hf O O Hf O O O O O Hf O O O Hf Hf Hf O O Hf O O O Hf O O O O O O O O Hf O Hf Hf Hf Hf O O O O O O O O Hf Hf Hf Hf O O O O O O O O Pm Ti O O O O O Ti O O Ti Pm O Ti O Ti Ti O", "tags": "10011111001101001000000010101101100110010001010000011001001111001111100122122122222111111222112121112121222112121222112211221121211122121222111111111111111111111111111", "positions_angstrom": [[5.648, 5.304, 9.919], [6.033, 1.217, 6.35], [3.886, 8.082, 8.666], [4.378, 3.35, 11.646], [0.633, 2.16, 11.776], [1.192, 6.084, 11.827], [10.254, 0.917, 9.361], [6.06, 6.721, 10.527], [4.447, 2.524, 8.076], [1.002, 2.716, 5.313], [2.934, 3.269, 12.353], [7.203, 1.603, 10.588], [8.086, 0.843, 8.036], [1.842, 7.883, 9.95], [3.244, 1.565, 8.606], [6.092, 9.52, 7.882], [5.436, 3.645, 12.841], [9.304, 9.105, 8.085], [6.905, 5.936, 6.078], [1.547, 9.244, 5.917], [5.449, 5.414, 8.329], [9.769, 4.477, 8.546], [0.288, 3.91, 7.445], [2.596, 6.413, 6.04], [4.733, 1.853, 11.076], [10.462, 9.365, 5.638], [8.318, 9.774, 10.348], [6.982, 0.121, 7.052], [7.572, 6.764, 13.459], [6.742, 4.153, 10.189], [2.14, 1.703, 5.928], [9.957, 5.063, 13.834], [1.847, 2.229, 12.887], [4.805, 9.402, 8.853], [7.857, 9.764, 5.984], [9.034, 3.346, 9.47], [1.563, 2.723, 14.405], [8.753, 5.523, 7.855], [1.642, 5.239, 5.442], [0.882, 1.166, 10.47], [5.622, 3.816, 6.177], [9.032, 7.354, 6.021], [8.516, 5.862, 6.291], [5.931, 0.738, 11.125], [4.952, 2.414, 6.526], [1.239, 10.009, 12.746], [9.152, 8.893, 6.449], [4.192, 6.049, 6.02], [2.104, 0.169, 5.376], [2.278, 7.878, 5.335], [9.487, 4.816, 5.43], [2.345, 1.692, 9.961], [-0.425, 0.544, 16.016], [5.515, 5.344, 6.693], [2.284, 7.912, 8.417], [5.43, 9.873, 10.325], [2.138, 6.531, 7.595], [2.01, 1.713, 7.564], [8.988, 10.407, 9.053], [1.284, 7.693, 11.425], [10.256, 6.029, 10.992], [7.865, 3.101, 10.602], [3.814, 0.082, 8.444], [1.738, 9.137, 7.52], [0.138, 5.365, 9.595], [10.141, 7.713, 11.118], [4.324, 4.583, 10.602], [0.951, 10.193, 11.163], [6.372, 10.688, 14.244], [0.465, 4.179, 5.855], [3.65, 2.209, 5.578], [2.443, 7.108, 15.602], [6.762, 10.619, 23.259], [1.514, 3.608, 23.276], [6.663, 8.893, 19.134], [1.514, 10.612, 23.264], [3.957, 7.104, 23.325], [1.961, 8.795, 19.242], [5.386, 3.608, 21.785], [9.201, 3.611, 23.322], [6.761, 3.615, 23.252], [0.141, 10.613, 21.792], [9.203, 7.115, 23.316], [8.746, 5.733, 11.403], [8.018, 7.31, 19.011], [8.219, 6.672, 16.321], [0.348, 3.713, 19.61], [4.337, 3.578, 17.709], [6.716, 5.563, 19.2], [1.514, 7.115, 23.275], [3.957, 3.602, 23.32], [0.143, 3.614, 21.801], [1.693, 5.399, 19.085], [5.559, 9.199, 17.54], [9.526, 5.362, 21.507], [4.19, 10.556, 16.935], [1.55, 8.86, 21.312], [0.424, 10.534, 19.706], [5.572, 10.601, 19.769], [2.798, 2.06, 17.085], [6.798, 8.862, 21.307], [9.526, 7.288, 17.704], [9.525, 8.864, 21.501], [0.398, 7.097, 19.624], [1.553, 5.365, 21.319], [8.056, 8.863, 22.889], [2.806, 1.855, 22.898], [6.712, 1.651, 19.182], [-0.078, 8.057, 15.498], [6.8, 5.37, 21.303], [1.965, 1.784, 19.259], [3.957, 10.605, 23.323], [8.273, 4.782, 18.34], [9.203, 10.613, 23.315], [8.053, 1.863, 22.886], [6.797, 1.863, 21.301], [5.324, 1.696, 17.688], [5.579, 7.216, 19.708], [9.525, 1.866, 21.502], [4.27, 1.856, 21.501], [0.104, 3.335, 16.163], [5.351, 5.392, 17.734], [4.275, 5.359, 21.51], [2.806, 8.854, 22.898], [5.823, 3.571, 19.533], [3.962, 6.847, 17.036], [8.053, 5.362, 22.89], [9.577, 10.708, 18.126], [5.387, 10.608, 21.79], [7.26, 4.591, 14.752], [7.592, 9.622, 14.516], [8.7, 9.184, 17.096], [1.55, 1.867, 21.313], [4.274, 8.856, 21.507], [0.286, 5.582, 17.494], [6.763, 7.114, 23.268], [8.023, 10.447, 19.348], [0.144, 7.113, 21.798], [5.392, 7.109, 21.795], [2.809, 5.356, 22.903], [9.732, 3.586, 17.926], [5.03, 10.457, 15.117], [-0.082, 9.97, 13.656], [2.962, 3.57, 19.295], [0.626, 8.848, 17.731], [3.114, 8.74, 17.322], [6.152, 10.593, 12.615], [8.331, 3.334, 12.149], [4.709, 3.551, 15.688], [1.203, 5.098, 15.234], [9.327, 9.577, 15.182], [2.854, 5.069, 17.211], [2.189, 10.457, 15.76], [5.276, 6.964, 15.539], [2.932, 6.981, 19.047], [6.86, 1.693, 14.608], [1.62, 8.709, 16.041], [0.507, 1.74, 17.912], [1.892, 8.501, 12.686], [1.216, 1.73, 16.049], [7.624, 7.972, 11.42], [8.434, 2.019, 18.083], [8.418, 4.912, 13.116], [2.318, 0.672, 13.088], [5.986, 3.281, 14.521], [6.945, 6.445, 15.134], [2.966, 10.604, 18.991]]}, "notes_on_the_results": {"known_limit": "Where our DFT code holds a lanthanide's 4f shell in the core, it uses pslibrary's PAW files with an added f projector. That projector was set by agreement with VASP, so a repeat in VASP isn't wholly independent. "}, "run_times": ["melt and quench of 2 cells with the learned potential PET-MAD, 64 runs (167 atoms): 2,032 to 8,424 s each on 4 vCPUs (AMD EPYC, Intel Xeon).", "r²SCAN relaxation in our DFT code, 128 runs (167 atoms): 123 to 1,285 s each on 16 vCPUs (AMD EPYC, Intel Xeon).", "HSE06 single point in our DFT code, 4 runs (167 atoms): 502 to 1,219 s each on 16 vCPUs (AMD EPYC, Intel Xeon)."]}